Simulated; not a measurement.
{"formula": "BiZnF5", "space_group": "C2/c", "property": "band gap", "method": {"name": "HSE06, without phonons or spin–orbit coupling, but for the values that name the coupling", "program": "dft", "known_error": "In our tests on 56 compounds of Tl, Pb or Bi, HSE06 without spin–orbit coupling missed the measured gap by 0.5 eV on average, and was usually too wide."}, "notes": ["HSE06's band edges were sought on its k-mesh, at points where the ground state's bands lie at or near their edges, and where its own levels pointed to a narrower gap. So a place that symmetry doesn't fix is usually taken from those bands, and is only rough.", "The change that spin–orbit coupling makes to the gap is from HSE06 made self-consistent with it.", "In our tests on 16 gaps under 4 eV, HSE06 with the coupling was 0.2 eV narrower than measured on average, and it can be 1 eV narrower in an ionic crystal.", "Coordinates of k are in the reciprocal axes of the conventional cell."], "values": {"band_gap_eV": 5.4, "gap_type": "indirect", "valence_top_at": "near k = (0.67, 0, −0.17)", "conduction_bottom_at": "zone-boundary point k = (0.5, 0.5, 0)", "least_direct_gap_eV": 5.47, "least_direct_gap_at": "zone-boundary point k = (0.5, 0.5, 0)", "band_gap_with_spin_orbit_eV": 4.71, "least_direct_gap_with_spin_orbit_eV": 4.78}, "structure": {"cell": {"a": 9.204, "b": 6.627, "c": 8.488, "beta": 118.14}, "sites": [["Bi", "4a", 0, 0, 0], ["Zn", "4e", 0, 0.4853, 0.25], ["F", "4e", 0, 0.1443, 0.25], ["F", "8f", 0.0384, 0.3179, 0.9395], ["F", "8f", 0.2302, 0.4362, 0.3366]], "relaxed_in": "r²SCAN", "starting_structure": "a calculated one from the Materials Project"}, "ground_state": {"method": "r²SCAN", "program": "dft", "energy_above_hull_meV_per_atom": 137, "band_gap_eV": 4.3, "band_gap_with_spin_orbit_eV": 3.66, "magnetic_order": "none"}, "notes_on_the_results": {"notes": ["The remaining notes are on the crystal's structure and ground state.", "Another structure of this formula, one from the Materials Project in space group C2/c too but with its atoms arranged differently, lies 76 meV per atom below the crystal."]}, "run_times": {"this_property": ["HSE06 single point with band energies, 2 runs (14 atoms): 12 s (18 k-points, bands at 3 k-points) and 22 s (30 k-points, bands at 5 k-points) on 16 vCPUs (Intel Xeon).", "HSE06+SOC single point with band energies (14 atoms, 18 k-points, bands at 3 k-points): 2.9 min on 16 vCPUs (Intel Xeon).", "Together these used 55 vCPU-minutes."]}}